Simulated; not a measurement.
{"formula": "Rb3Ac2ScS6", "space_group": "C2/m", "property": "refractive index and optical absorption", "method": {"name": "r²SCAN+rVV10 by independent particles, moved to HSE06's gap, without excitons, local fields, phonons or spin–orbit coupling", "program": "dft", "known_error": "In our tests on 54 crystals with direct gaps over 1.2 eV, it missed the refractive index measured below the gap by 3% on average, while Abbe numbers were about a quarter too high, and absorption near the edge was often only half the measured."}, "notes": ["The onsets share the error of HSE06's gap. In our tests on 150 semiconductors to which it gave 1 to 4 eV, HSE06 missed the measured gap by 0.3 eV on average, and was up to about 1 eV too narrow in ionic ones.", "Coordinates of k are in the reciprocal axes of the conventional cell.", "The remaining notes are on the crystal's structure and ground state.", "The gap in r²SCAN+rVV10 is typically 20 to 30% too narrow, by our tests."], "caution": "Some of these results are doubtful; see the notes after them.", "values": {"refractive_index_at_long_wavelengths": 2.12, "electronic_permittivity": 4.5, "refractive_index_at_589_nm": 2.22, "refractive_index_at_589_nm_by_polarisation": {"perpendicular to the ab plane": 2.14, "along b": 2.26, "along a": 2.26}, "birefringence_at_long_wavelengths": 0.094, "birefringence_at_589_nm": 0.12, "abbe_number": 15, "onset_of_direct_absorption_at_1_per_μm_eV": 3.61, "onset_above_band_gap_eV": 0.21, "onset_of_direct_absorption_at_10_per_μm_eV": 3.8, "direct_absorption_at_589_nm_per_μm": 0, "efficiency_of_an_ideal_solar_cell_0.5_μm_thick_by_direct_absorption_percent": 0.8}, "structure": {"cell": {"a": 7.347, "b": 12.721, "c": 8.003, "beta": 107.88}, "sites": [["Rb", "2a", 0, 0, 0], ["Rb", "4g", 0, 0.3309, 0], ["Sc", "2d", 0, 0.5, 0.5], ["Ac", "4h", 0, 0.1664, 0.5], ["S", "4i", 0.2646, 0, 0.6982], ["S", "8j", 0.217, 0.3489, 0.6977]], "relaxed_in": "r²SCAN+rVV10", "starting_structure": "a calculated one from the Alexandria database"}, "ground_state": {"method": "r²SCAN+rVV10", "program": "dft", "energy_above_hull_meV_per_atom": 42, "magnetic_order": "none"}, "notes_on_the_results": {"notes": ["Every transition is moved up by 0.68 eV, which makes the least direct gap 3.56 eV, as in HSE06. The band gap in HSE06 is 3.40 eV, and without phonons nothing is absorbed between the two.", "The transition across r²SCAN+rVV10's least direct gap, at the zone-boundary point k = (0, 1, 0), is weak: its Kane energy 2|p|²/m is 0.08 eV, as a mean over polarisations. That is summed over the 2 transitions within about 0.03 eV of the lowest. The first transition at that point whose mean Kane energy is 1 eV or more lies 0.08 eV higher.", "Some polarisation reaches 1 per μm at 3.59 eV, and at 3.69 eV all of them do, a spread of 0.10 eV. The first polarisation lies along b and the last nearly perpendicular to the ab plane, 90° apart.", "Up to 11 eV, the mean ε₂, smoothed by 0.1 eV, has peaks of 5.3 at 4.3 eV, 4.6 at 5.4 eV, 5.8 at 7.6 eV and 5.5 at 8.9 eV.", "Spin–orbit coupling, which is left out, narrows the least direct gap by 0.09 eV, and may move the onsets by as much."]}, "run_times": {"this_property": ["HSE06 single point with band energies (12 atoms, 3×3×3 k-mesh, bands at 6 k-points): 33 s on 16 vCPUs (Intel Xeon).", "r²SCAN+rVV10 single point with independent-particle optics, 2 runs (12 atoms, 48 k-points): 70 s (1 k-point for the optics, 56 empty bands) and 13 min (92 empty bands, k·p interpolation between the k-points) on 4 vCPUs (Intel Xeon).", "Together these used 65 vCPU-minutes."]}}